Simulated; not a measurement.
{"formula": "MgSiAsP", "space_group": "Cc", "property": "Seebeck coefficient against doping and temperature", "of": {"carriers": "holes"}, "method": {"name": "Boltzmann equation at a constant relaxation time, on HSE06's bands with spin–orbit coupling, as our own script fitted them to its levels and r²SCAN's", "program": "The DFT code and BoltzTraP2 26.3.1"}, "notes": ["BoltzTraP2 interpolated the bands from 473 k-points that symmetry leaves distinct, and misses further points near the edges by about 1 meV.", "Each mass is that of one parabolic band with as many holes and the same conductivity or Seebeck coefficient.", "The values without an axis are for grains of all orientations side by side. In so low a symmetry the axes are the conductivity's principal ones, which are found anew at each doping and temperature.", "While one sign of carrier conducts, the coefficient depends on how the relaxation time changes with energy, and not on its length. The second set of values has scattering in proportion to the density of states, which in doped crystals missed measurements by more, nearly always falling short, and sometimes had the wrong sign.", "Doping only moves the Fermi level in the static crystal's bands, which is crude at 10²¹ per cm³. Phonon drag and polarons are left out, and whether the crystal can be so doped or so heated isn't calculated.", "The remaining notes are on the crystal's structure and ground state.", "The gap in r²SCAN is typically 20 to 30% too narrow, by our tests."], "caution": "Some of these results are doubtful; see the notes after them.", "structure": {"cell": {"a": 8.232, "b": 8.232, "c": 6.594, "beta": 127.78}, "sites": [["Mg", "4a", 0, 0.1317, 0], ["Si", "4a", 0.0118, 0.3802, 0.4996], ["As", "4a", 0.1519, 0.1429, 0.7494], ["P", "4a", 0.1127, 0.3969, 0.2502]], "relaxed_in": "r²SCAN", "starting_structure": "a calculated one from the Open Quantum Materials Database"}, "values": {"net_doping_per_cm3": [1e+18, 1e+19, 1e+20, 1e+21], "seebeck_coefficient_microvolt_per_K": {"300 K": [393, 214, 125, 86], "600 K": [600, 408, 251, 132], "900 K": [711, 514, 327, 163]}, "seebeck_coefficient_with_scattering_by_density_of_states_microvolt_per_K": {"300 K": [304, 123, 11, 8], "600 K": [435, 242, 78, 9], "900 K": [538, 341, 156, 33]}, "seebeck_coefficient_by_axis_microvolt_per_K": {"best conducting": {"300 K": [377, 197, 99, 98], "600 K": [561, 370, 229, 144], "900 K": [717, 522, 340, 170]}, "second": {"300 K": [411, 233, 137, 86], "600 K": [619, 426, 267, 133], "900 K": [720, 523, 333, 164]}, "third": {"300 K": [408, 230, 151, 68], "600 K": [634, 441, 262, 114], "900 K": [695, 496, 303, 149]}}, "conductivity_over_relaxation_time_1e18_per_ohm_m_s": {"300 K": [0.064, 0.6, 4.6, 34], "600 K": [0.044, 0.43, 3.8, 29], "900 K": [0.031, 0.31, 3.0, 24]}, "conductivity_over_relaxation_time_by_axis_1e18_per_ohm_m_s": {"best conducting": {"300 K": [0.099, 0.9, 5.7, 42], "600 K": [0.054, 0.52, 4.2, 36], "900 K": [0.035, 0.35, 3.3, 29]}, "second": {"300 K": [0.048, 0.47, 4.2, 34], "600 K": [0.039, 0.38, 3.7, 29], "900 K": [0.029, 0.29, 2.8, 24]}, "third": {"300 K": [0.045, 0.43, 3.8, 26], "600 K": [0.038, 0.38, 3.6, 23], "900 K": [0.029, 0.29, 2.7, 19]}}, "undoped_seebeck_coefficient_microvolt_per_K": {"900 K": -416}, "undoped_seebeck_coefficient_with_scattering_by_density_of_states_microvolt_per_K": {"900 K": -886}, "undoped_seebeck_coefficient_by_axis_microvolt_per_K": {"best conducting": {"900 K": -362}, "second": {"900 K": -451}, "third": {"900 K": -437}}, "undoped_conductivity_over_relaxation_time_1e18_per_ohm_m_s": {"900 K": 4.4e-05}, "undoped_conductivity_over_relaxation_time_by_axis_1e18_per_ohm_m_s": {"best conducting": {"900 K": 4.5e-05}, "second": {"900 K": 4.4e-05}, "third": {"900 K": 4.3e-05}}, "undoped_carriers_of_each_sign_per_cm3": {"900 K": 420000000000000.0}, "fermi_level_below_the_valence_band_top_eV": {"300 K": [-0.05, 0.02, 0.12, 0.26], "600 K": [-0.19, -0.07, 0.06, 0.23], "900 K": [-0.38, -0.21, -0.02, 0.19]}, "conductivity_mass_in_electron_masses": {"300 K": [0.44, 0.47, 0.62, 0.83], "600 K": [0.64, 0.66, 0.74, 0.97], "900 K": [0.91, 0.91, 0.95, 1.2]}, "seebeck_mass_in_electron_masses": {"300 K": [0.46, 0.5, 1.0, 3.0], "600 K": [1.1, 1.2, 1.6, 2.6], "900 K": [1.8, 1.8, 1.9, 2.3]}, "highest_power_factor_over_relaxation_time_1e10_W_per_m_K2_s": {"300 K": 25, "600 K": 51, "900 K": 63}, "doping_at_that_power_factor_per_cm3": {"300 K": 1e+21, "600 K": 9e+20, "900 K": 9e+20}, "seebeck_coefficient_at_that_power_factor_microvolt_per_K": {"300 K": 88, "600 K": 139, "900 K": 168}, "with_a_coefficient_of_at_least_100_microvolt_per_K": {"highest_power_factor_over_relaxation_time_1e10_W_per_m_K2_s": {"300 K": 24}, "doping_at_that_power_factor_per_cm3": {"300 K": 7e+20}, "seebeck_coefficient_at_that_power_factor_microvolt_per_K": {"300 K": 101}}, "gap_of_these_bands_eV": 1.85}, "ground_state": {"method": "r²SCAN", "program": "dft", "energy_above_hull_meV_per_atom": 2, "magnetic_order": "none"}, "notes_on_the_results": {"notes": ["The bands are r²SCAN's, corrected by a fit to HSE06's own levels at 58 k-points. Near the edges the fit misses a point that is left out of it by about 1 meV, on average.", "The bands have a gap of 1.85 eV, against a gap of 1.52 eV in r²SCAN with spin–orbit coupling.", "Within 0.3 eV of their top, the valence bands have maxima at Γ (one valley), at a point near k = (0.62, 0.6, −0.28) (4 valleys, with one spin, 0.23 eV lower) and at Γ (one valley, 0.28 eV lower). Here k is in the reciprocal axes of the conventional cell. Valleys with a barrier of under 15 meV between them count as one. Where the coupling parts the spins, a valley that is named for a point may lie beside it.", "The undoped values hang on the gap, and the coefficient above all on the assumption that electrons and holes have the same relaxation time. At 900 K they hold only for a perfect crystal, since a real one's defects can outnumber so few carriers. At 900 K the coefficient can be tens of μV/K off, since the sums count no state over 18 kT from the Fermi level. At 300 and 600 K the gap is too wide for the sums to give them.", "The highest power factor is sought among the dopings of 10¹⁷ to 10²¹ per cm³ that give the coefficient the carriers' own sign, and leave the Fermi level within 0.5 eV of the gap. At 300 K its coefficient is under 100 μV/K in size, so the carriers' own conduction of heat would leave a poor thermoelectric."], "on_the_method": {"known_error": "In our only tests with gaps over 1 eV in r²SCAN, on three oxides and TiCoSb, whose gaps reach 2.2 eV, it fell short of all 14 measured coefficients, typically by a third."}}, "run_times": {"this_property": ["r²SCAN+SOC single point with band energies, 8 runs (8 atoms, 60 k-points): from 8 s (bands at 4 k-points) to 30 s (bands at 107 k-points) on 16 vCPUs (AMD EPYC), summing to 2.5 min.", "Gaussian-process model of a hybrid's correction to the bands, 3 runs: 3 to 5 s each on 4 vCPUs (Intel Xeon), summing to 12 s.", "HSE06+SOC single point with band energies, 2 runs (8 atoms, 32 k-points, light settings): 2.5 min (bands at 20 k-points) and 3.4 min (bands at 25 k-points) on 16 vCPUs (AMD EPYC).", "BoltzTraP2, band interpolation and Boltzmann transport (8 atoms, 16 bands, 473 irreducible k-points): 45 s on 4 vCPUs (Intel Xeon).", "BoltzTraP2, band interpolation and search for valleys (8 atoms, 16 bands, 473 irreducible k-points): 35 s on 4 vCPUs (Intel Xeon).", "Together these used 2.4 vCPU-hours."]}}